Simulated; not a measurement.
{"defect": "a vacancy of O", "place": "7.1 Å from the electrode's outer plane at interface 2, in the monoclinic ZrO₂", "stack": "monoclinic ZrO₂(010) between TiN(001) electrodes with 5.5 more O per nm²", "series": ["A vacancy of O (4-fold in the interior), in a stack of monoclinic ZrO₂(010) between TiN(001) electrodes with 5.5 more O per nm², by its depth"], "model": "The clean cell has 300 atoms and an area of 108 Å², with sides of 10.7 and 10.8 Å. It repeats the electrode and the oxide with no vacuum, so it's a shorted capacitor with two interfaces, whose outer planes of metal are 22.0 Å apart. The electrode is 5 atomic planes of rock-salt TiN(001). It's strained by +3.3% and −2.3% in the plane, to fit the oxide, which has r²SCAN's lattice. The oxide has 6 O atoms beyond its formula for each interface. From interface 1 to 2, its planes of 8 cations have 14, 16, 16, 16, 16, 16, 16 and 14 O atoms before, between and after them. The learned potential PET-MAD annealed its faces from 2200 K, with springs that kept the electrode whole and the layers from mixing. r²SCAN took the lowest of 3 such stacks, tried 14 local disturbances on it (none of the last round lowered it by over 0.06 eV), and relaxed its atoms and period. It is one model, and a real interface has many structures.", "method": "Plane-wave PAW DFT, with waves that fade out about a cutoff of 510 eV and end at 561, a shifted 2×2×1 k-mesh and 0.2 eV of Gaussian smearing, extrapolated to none. The meta-GGA r²SCAN and the screened hybrid HSE06 each relaxed all the atoms, and the meta-GGA LAK is a single point on r²SCAN's structures. Each functional's last run had a search for lower electronic states, and a free spin unless a note says otherwise. A hybrid gives the oxide the widest gap of these, and is the least suited to the metal. The learned potential PET-MAD relaxed 11 starts at this site. r²SCAN relaxed 2 of the resulting forms and the unrelaxed site, and then the lowest with its ions moved as for a higher and a lower charge. HSE06 began from r²SCAN's lowest, from any near rival of another charge, from the unrelaxed site, and with those moves if a level lay near the Fermi level. Before r²SCAN's lowest form was chosen, another learned potential relaxed 64 distortions of the best so far, which gave no new form to try. The lattice is the clean stack's. Every formation energy includes r²SCAN's step to a 4×4×1 mesh, which is +0.07 eV. The oxide's band edges are its bulk's in the same functional, lined up by the potential at its inner atoms. The cell is neutral, so any charge on the defect comes from the electrodes, whose Fermi level sets it. Every value is for this cell's 9.2 × 10¹³ defects per cm², with no correction to a lone defect. Inside the oxide that density favours smaller charges, lowers a positive defect's levels and raises a negative one's. No value has vibrations or temperature.", "known_errors": "Against 10 measured barriers for electrons, in stacks with stoichiometric interfaces, HSE06 was 1.34 eV off on average (42% of their size), mostly too low. That failed our check, as it did no better between like cases than predicting no change. Against 8 measured barriers for electrons, in stacks with oxidised interfaces, HSE06 was 0.80 eV off on average (25% of their size), mostly too low. That failed our check, as it did no better between like cases than predicting no change. A defect's shift of the barrier had the measured sign in 9 of 9 cases in HSE06, as a median over sites, though 7 of those medians were under 0.1 eV. No formation energy or size of a shift was checked. Where this model's barriers differ from a real gate's, a defect inside the oxide can take another charge there, and its energy differs by about its charge times that. In r²SCAN, doubling the cell's area (at one k-point) lowered the formation energies of charged defects inside the oxide by 0.07 to 0.21 eV in HfO₂ (four cases, averaging 3.5% of their mean size) and by 0.4 to 0.5 eV in SiO₂ (three, 23%). It moved two in amorphous Al₂O₃ by −0.1 and +0.7 eV, the second of which had rebuilt the small cell's glass, and two at an interface by up to 0.06 eV. A harder search, from other random starts, agreed within 0.02 eV in 22 of 23 sampled cases, and lowered one O vacancy in a glass by 1.4 eV (23%). Both used only PET-MAD. Further starts from another learned potential lowered 5 of 50 cases by over 0.1 eV, by a median of 0.4 eV (19%) and up to 4.8, and the method says whether this case had those. No search annealed, so a lower form can still be missed, above all in a glass.", "notes": ["In HSE06 charge +2 is only 0.13 eV higher, and may well be the lower for a lone defect.", "In LAK charge +2 is only 0.09 eV higher, and may well be the lower for a lone defect.", "In r²SCAN charge +2 is only 0.07 eV higher, and may well be the lower for a lone defect."], "conventions": "A formation energy exchanges atoms with O₂ molecules. Edges and peaks count from the Fermi level, and the near atoms' places from the defect, with z rising through the oxide from interface 1 to 2. The barrier runs from the Fermi level to the oxide's conduction edge, and HSE06's is for its own relaxed stack. The bands' shift fades towards a far electrode because the two are shorted. A peak is one in the density of Kohn–Sham states on the oxide's atoms near the defect, between −5 and +2.8 eV, and isn't a charge transition level. An orbital of both spins that lay wholly on those atoms would count as two states. The defect's charge state counts from the clean site, and is inferred from the count of electrons, the spin and the electrode's gain of Bader electrons, where those agree. Other charge states are given if they were found within 0.7 eV in r²SCAN, or 0.35 in HSE06. The electrode's gain is a tenth to four fifths of the charge, since the oxide's polarisation offsets part of it, and its outer layer can take part. The energy of moving this site's O atom elsewhere is the vacancy's formation energy plus that of the O in its new place, in a separate cell with r²SCAN's structure, so the two don't interact. A negative scavenging energy means that the electrode's interior would take it. An O that is added at the interface often takes another's site and pushes that one along it or into the oxide, so its energy depends on this model's structure.", "the_site_in_the_clean_stack_in_r²SCAN": [{"atom": "O237", "bonds_angstrom": ["Zr 2.15", "Zr 2.16", "Zr 2.25", "Zr 2.30"], "bader_charge": -1.37}], "formation_energy_eV": {"HSE06": 6.2, "LAK": 6.32, "r²SCAN": 6.34}, "inferred_charge_state": {"HSE06": "+1", "LAK": "+1", "r²SCAN": "+1"}, "other_charge_states_found_eV_higher": {"HSE06": {"+2": 0.13, "0": 0.12}, "LAK": {"+2": 0.09}, "r²SCAN": {"+2": 0.07}}, "scavenging_energies_eV": {"on an inner site of the electrode's N, which is pushed towards the interface or into it": {"HSE06": 5.27, "LAK": 5.63, "r²SCAN": 5.48}, "in a vacancy of N that the electrode already has": {"HSE06": 1.74, "LAK": 1.6, "r²SCAN": 1.49}}, "moving_its_O_to_the_nearer_interface_eV": {"HSE06": 4.59, "LAK": 4.37, "r²SCAN": 4.48}, "electron_barrier_of_the_clean_interface_eV": {"HSE06": 1.73, "LAK": 1.55, "r²SCAN": 1.52}, "agreement_of_the_functionals": {"formation_energy": "the same sign in all, with a spread of 0.14 eV, or 2% of its mean size"}, "relaxed_structure": {"HSE06": {"bonds_angstrom": {"Zr251": {"O259": 2.01, "O236": 2.05, "O264": 2.12, "O247": 2.14, "O242": 2.26, "O267": 2.33}, "Zr225": {"O209": 2.04, "O233": 2.06, "O221": 2.07, "O216": 2.14, "O219": 2.19, "O242": 2.23}, "Zr253": {"O270": 1.96, "O245": 2.09, "O257": 2.12, "O267": 2.15, "O241": 2.19, "O263": 2.23}, "Zr231": {"O247": 2.02, "O223": 2.03, "O235": 2.11, "O219": 2.12, "O241": 2.12, "O215": 2.23}}, "distances_across_the_vacancy_angstrom": {"Zr251–Zr225": {"now": 3.62, "clean": 3.47}, "Zr251–Zr231": {"now": 3.65, "clean": 3.48}, "Zr251–Zr253": {"now": 3.61, "clean": 3.49}, "Zr253–Zr231": {"now": 3.66, "clean": 3.49}, "Zr225–Zr231": {"now": 3.75, "clean": 3.57}, "Zr225–Zr253": {"now": 4.27, "clean": 4.07}}, "largest_move_of_a_host_atom_angstrom": {"within 5 Å": 0.17, "beyond": 0.07}, "near_atoms_angstrom": {"Zr251": [1.3, -1.42, 1.16], "Zr225": [1.33, 0.92, -1.6], "Zr253": [-1.43, 0.89, 1.65], "O247": [-0.47, -2.32, 0.34], "Zr231": [-1.53, -1.46, -1.15], "O219": [-0.18, -0.43, -2.42], "O241": [-2.57, -0.04, 0.02], "O242": [2.61, 0.0, -0.02], "O267": [-0.16, -0.48, 2.71], "O245": [-1.34, 2.53, 0.36], "O233": [1.32, 2.59, -0.39], "O257": [0.25, 2.0, 2.31], "O236": [2.18, -2.5, -0.35], "O264": [2.55, -0.41, 2.53], "O209": [0.32, 1.97, -3.03], "O216": [2.49, -0.49, -2.7], "Zr249": [0.34, 3.63, 1.07], "O263": [-2.87, -0.55, 2.57], "O215": [-2.86, -0.5, -2.67], "O259": [1.0, -3.03, 2.33], "O235": [-3.19, -2.52, -0.41], "O223": [-1.54, -3.16, -2.27], "O221": [2.98, 1.97, -2.28], "O270": [-2.49, 1.92, 2.94]}}, "r²SCAN": {"bonds_angstrom": {"Zr251": {"O259": 2.02, "O236": 2.05, "O264": 2.13, "O247": 2.14, "O242": 2.26, "O267": 2.31}, "Zr225": {"O209": 2.05, "O233": 2.06, "O221": 2.08, "O216": 2.15, "O219": 2.2, "O242": 2.23}, "Zr253": {"O270": 1.97, "O245": 2.09, "O257": 2.13, "O267": 2.16, "O241": 2.19, "O263": 2.23}, "Zr231": {"O247": 2.02, "O223": 2.03, "O219": 2.12, "O235": 2.12, "O241": 2.13, "O215": 2.23}}, "distances_across_the_vacancy_angstrom": {"Zr251–Zr225": {"now": 3.61, "clean": 3.47}, "Zr251–Zr253": {"now": 3.59, "clean": 3.47}, "Zr253–Zr231": {"now": 3.64, "clean": 3.48}, "Zr251–Zr231": {"now": 3.65, "clean": 3.49}, "Zr225–Zr231": {"now": 3.74, "clean": 3.56}, "Zr225–Zr253": {"now": 4.22, "clean": 4.06}}, "largest_move_of_a_host_atom_angstrom": {"within 5 Å": 0.16, "beyond": 0.06}}}, "other_minima_without_the_electronic_search": {"HSE06": [{"eV_higher": 0.12}], "r²SCAN": [{"eV_higher": 0.07}]}, "electrons": {"HSE06": {"oxide_edges_nearest_the_defect_in_the_clean_stack_eV": {"valence": -3.5, "conduction": 1.71}, "those_edges_as_the_layer_of_defects_shifts_them_eV": {"valence": -3.72, "conduction": 1.49}, "peaks_that_it_adds_in_that_gap": [{"eV": -1.06, "state": "filled", "states_on_the_near_atoms": 0.9, "mostly_on": ["Zr251", "Zr225", "Zr253"]}, {"eV": 0.83, "state": "empty", "states_on_the_near_atoms": 0.9, "mostly_on": ["Zr251", "Zr225", "Zr253", "Zr231"]}], "bader_electrons_gained_by_the_electrode": 0.39, "bader_charges": {"Zr251": 2.37, "Zr225": 2.58, "Zr253": 2.63, "Zr231": 2.67}, "their_changes_from_the_clean_stack": {"Zr251": -0.36, "Zr225": -0.15, "Zr253": -0.1, "Zr231": -0.06}, "spin_on_the_near_atoms_muB": 0.9, "shift_of_the_oxide's_bands_eV_by_distance_from_that_interface": {"4 Å": -0.12, "9 Å": -0.23, "12 Å": -0.2, "15 Å": -0.14, "18 Å": -0.08}}, "LAK": {"oxide_edges_nearest_the_defect_in_the_clean_stack_eV": {"valence": -2.77, "conduction": 1.51}, "those_edges_as_the_layer_of_defects_shifts_them_eV": {"valence": -2.99, "conduction": 1.29}, "peaks_that_it_adds_in_that_gap": [{"eV": -0.91, "state": "filled", "states_on_the_near_atoms": 0.9, "mostly_on": ["Zr251", "Zr225", "Zr253"]}, {"eV": 0.57, "state": "empty", "states_on_the_near_atoms": 0.8, "mostly_on": ["Zr251", "Zr225", "Zr253", "Zr231"]}], "bader_electrons_gained_by_the_electrode": 0.37, "bader_charges": {"Zr251": 2.35, "Zr225": 2.56, "Zr253": 2.62, "Zr231": 2.67}, "their_changes_from_the_clean_stack": {"Zr251": -0.37, "Zr225": -0.16, "Zr253": -0.11, "Zr231": -0.06}, "spin_on_the_near_atoms_muB": 0.88, "shift_of_the_oxide's_bands_eV_by_distance_from_that_interface": {"4 Å": -0.13, "9 Å": -0.23, "12 Å": -0.2, "15 Å": -0.14, "18 Å": -0.08}}, "r²SCAN": {"oxide_edges_nearest_the_defect_in_the_clean_stack_eV": {"valence": -2.67, "conduction": 1.48}, "those_edges_as_the_layer_of_defects_shifts_them_eV": {"valence": -2.89, "conduction": 1.26}, "peaks_that_it_adds_in_that_gap": [{"eV": -0.75, "state": "filled", "states_on_the_near_atoms": 0.9, "mostly_on": ["Zr251", "Zr225", "Zr253"]}, {"eV": 0.58, "state": "empty", "states_on_the_near_atoms": 0.8, "mostly_on": ["Zr251", "Zr225", "Zr231", "Zr253"]}], "bader_electrons_gained_by_the_electrode": 0.36, "bader_charges": {"Zr251": 2.34, "Zr225": 2.53, "Zr253": 2.58, "Zr231": 2.63}, "their_changes_from_the_clean_stack": {"Zr251": -0.35, "Zr225": -0.16, "Zr253": -0.11, "Zr231": -0.06}, "spin_on_the_near_atoms_muB": 0.88, "shift_of_the_oxide's_bands_eV_by_distance_from_that_interface": {"4 Å": -0.13, "9 Å": -0.24, "12 Å": -0.21, "15 Å": -0.14, "18 Å": -0.08}}}, "run_times": ["search of the defect's forms with the learned potential PET-MAD, 5 runs (299 to 301 atoms): 90 to 532 s each on 16 vCPUs (AMD EPYC, Intel Xeon).", "relaxation with r²SCAN, 17 runs (299 to 301 atoms): 106 to 980 s each on 16 vCPUs (AMD EPYC, Intel Xeon).", "single point with r²SCAN, 13 runs (299 to 301 atoms): 220 to 3,554 s each on 32 vCPUs (AMD EPYC, AMD EPYC 9755).", "relaxation with r²SCAN, 5 runs (299 atoms): 896 to 2,983 s each on 32 vCPUs (AMD EPYC 9755, Intel Xeon).", "relaxations with a learned potential, and not DFT, 5 runs (299 to 301 atoms): 10 to 14 s each on one shared H100.", "single point with HSE06, 5 runs (299 to 301 atoms): 222 to 890 s each on one H200.", "relaxation with HSE06 (300 atoms): 44 s on one H200.", "single point with HSE06, 4 runs (299 to 300 atoms): 187 to 235 s each on one H100.", "relaxation with HSE06, 4 runs (299 atoms): 1,608 to 2,229 s each on 60 vCPUs (AMD EPYC).", "run in the DFT code that needed a larger machine (299 atoms): 1,006 s on 60 vCPUs (AMD EPYC).", "relaxation with HSE06 (299 atoms): 142 s on one H100.", "single point with LAK, 7 runs (299 to 301 atoms): 577 to 2,687 s each on 32 vCPUs (AMD EPYC, AMD EPYC 9755).", "survey of an interstitial's places with the learned potential PET-MAD, 2 runs (301 atoms): 119 to 173 s each on 16 vCPUs (AMD EPYC).", "single point with PBEsol, 5 runs (299 to 301 atoms): 418 to 736 s each on 32 vCPUs (AMD EPYC)."]}